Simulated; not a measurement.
{"formula": "SrLaAgSe2S", "space_group": "Cmcm", "property": "point defect", "of": {"defect": "F on Se's site"}, "method": {"name": "DD-RSH-CAM supercell at one k-point, with the atoms held where r²SCAN+rVV10 left them after a search in PBEsol, and corrected for its size", "program": "VASP 6.6.1, with our DFT code for the band gap and the permittivities, and pydefect 0.10.1 for the correction", "known_error": "Seventeen donors' levels were 0.19 eV from measured ones on average, but the six deeper than 0.1 eV were 0.4 off and the worst 1.7."}, "notes": ["Charges from +1 to −1 were calculated, in a supercell of 60 atoms whose images lie 10.8 Å apart. There, at one mean-value k-point, away from Γ, VASP relaxed twelve defect structures with PBEsol, and then, with r²SCAN+rVV10, the best at each charge that the defect held. A relaxation stops, often at its first step in the second functional, once it is predicted to gain under 4 meV more in the first or 8 meV in the second, and that gain is counted. One that runs out of steps may have up to 50 meV left. The size correction (after Kumagai and Oba) uses a static permittivity of 12.6 to 18.0 by axis.", "Only the nearest neighbours are listed, so longer bonds may be left out.", "The remaining notes are on the crystal's structure and ground state.", "r²SCAN+rVV10 puts Cu's and Ag's filled d levels too high, so such a compound's gap is typically 0.6 to 1.1 eV too narrow, and can close."], "caution": "Some of these results are doubtful; see the notes after them.", "values": {"host_band_gap_eV": 2.55, "stable_charges": [1, -1], "further_charges_may_be_stable": true, "transition_levels": [{"charges": "+1/-1", "above_valence_band_eV": 2.41, "below_conduction_band_eV": 0.15}]}, "structure": {"cell": {"a": 4.251, "b": 13.63, "c": 10.77}, "sites": [["Ag", "4c", 0, 0.4772, 0.25], ["Sr", "4c", 0, 0.7426, 0.25], ["La", "4a", 0, 0, 0], ["Se", "8f", 0, 0.352, 0.065], ["S", "4c", 0, 0.0852, 0.25]], "relaxed_in": "r²SCAN+rVV10", "starting_structure": "a calculated one from the Open Quantum Materials Database"}, "ground_state": {"method": "r²SCAN+rVV10", "program": "our DFT code", "energy_above_hull_meV_per_atom": 26, "magnetic_order": "none"}, "notes_on_the_results": {"notes": ["VASP then ran DD-RSH-CAM on three of the defect's structures and on the perfect cell, with the atoms held. Those are the states that were stable in r²SCAN or might become so, and the hybrid hasn't tested any other charge. The valence-band top is the perfect cell's highest level, moved by r²SCAN's step from its k-point to the true top, and the gap of 2.6 eV is DD-RSH-CAM's by our DFT code. DD-RSH-CAM's share of exact exchange falls from 100% at short range to 16% at long range, which is the inverse of the crystal's electronic permittivity, and is half way between at 0.4 Å.", "As the Fermi level rises through the gap, the defect's charge goes from +1 to −1. (+1/−1) lies 2.41 eV above the valence-band top and 0.15 eV below the conduction-band bottom. It takes more than one electron at once, but there the charge 0 lies 0.08 eV higher, so near that a negative U isn't shown.", "Counting from the valence-band top, the study from r²SCAN+rVV10's energies, in HSE06's gap of 2.3 eV, has (+1/−1) at 1.98 eV. That puts (+1/−1) 0.33 eV below HSE06's conduction-band bottom.", "At a charge of +1, it has 2 La at 2.40 Å and 1 Ag at 2.68 Å, where Se had 1 Ag at 2.62 Å, 2 La at 3.01 Å and 3 Sr at 3.27 to 3.63 Å (of which 3 Sr are now 3.96 to 4.13 Å away), and lies 0.9 Å off the site. At a charge of −1, it has 2 La at 2.46 Å, 1 Sr at 2.52 Å and 1 Ag at 2.87 Å, where Se had 1 Ag at 2.62 Å, 2 La at 3.01 Å and 3 Sr at 3.27 to 3.63 Å (of which 1 Ag is now 3.24 Å away and 2 Sr are now 4.64 Å away), and lies 1.5 Å off the site.", "Much of the conduction-band bottom lies on La, whose 4f levels r²SCAN+rVV10 misplaces, so the defect's levels are less sure than usual."]}, "run_times": {"this_property": ["Our DFT code, r²SCAN DFPT permittivity and Born charges with their ground state (12 atoms, 81 k-points, further k-points of its own for the field's response): 35 s on 16 vCPUs (AMD EPYC).", "Our DFT code, RPA@r²SCAN dielectric matrix at one q-point with its ground state (12 atoms, 3 k-points, 1,302 empty bands, 150 eV screening cutoff): 31 s on 16 vCPUs (AMD EPYC).", "Our DFT code, DD-RSH-CAM single point (12 atoms, 48 k-points): 2.5 min on 16 vCPUs (AMD EPYC).", "Our DFT code, DD-RSH-CAM's screened stand-in single point with band energies (12 atoms, 48 k-points, bands at 2 k-points): 3.0 min on 16 vCPUs (AMD EPYC).", "Our DFT code, r²SCAN single point, 2 runs (12 atoms): 12 s (48 k-points) and 20 s (144 k-points) on 4 vCPUs (AMD EPYC).", "Our DFT code, r²SCAN single point with band energies, 2 runs (12 atoms, 48 k-points): 16 s (bands at 16 k-points) and 19 s (bands at 52 k-points) on 4 vCPUs (AMD EPYC).", "Our DFT code, HSE06 single point with band energies (12 atoms, 48 k-points, bands at 2 k-points): 2.5 min on 16 vCPUs (AMD EPYC).", "Our DFT code, r²SCAN single point with band energies (12 atoms, 96 k-points, bands at 4 k-points): 20 s on 4 vCPUs (AMD EPYC).", "Our DFT code, r²SCAN DFPT Γ-point phonons, permittivity and Born charges with their ground state (12 atoms, 81 k-points, further k-points of its own for the field's response): 72 s on 16 vCPUs (AMD EPYC).", "pydefect, finite-size charge corrections, 13 runs: 2 to 3 s each on 4 vCPUs (AMD EPYC), summing to 28 s.", "Its runs, timed or not, include those on the perfect crystal, and the semilocal search for the defect's structures."]}}